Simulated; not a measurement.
{"material": "amorphous SiO₂/largely crystalline HfO₂ with an oxide layer of 75% In and 25% Ta", "family": "dipole layers between amorphous silica and largely crystalline hafnia", "design": {"dopant": "Ta", "codopant": "In", "share": 75}, "added_cations_1e14_per_cm2": {"In": 5.44, "Ta": 1.81}, "method": "Learned potentials made this structure. NEP89 quenched the two films, and PET-MAD relaxed them, and then, with every mass set to 25 u, melted the middle of the stack at 5000 K, held it at 3200 K for 4.5 ps, cooled it to 1400 K in 9 ps and then to 100 K, and relaxed it. r²SCAN at 500 eV (PAW, Γ point, dipole correction) then relaxed it for up to 12 steps, towards 0.12 eV/Å. Atoms tagged 0 stayed where the potentials put them, and those tagged 2 moved as one body. The undoped stacks' and crystalline oxides' values were calculated beforehand in the DFT code, with the same PAW files. A threshold shift is the vacuum step of a blank, which is the same stack with a layer of HfO₂, less this stack's.", "check_against_measurements": "This method missed its check: for six elements, differences between mean shifts were 0.32 V off, where 0.25 was allowed and predicting no change gives 0.44. That supports a large change's direction, and not its size. The other quantities are unchecked. No measured shift was compared for In.", "limits": "There is no silicon channel, gate metal or fixed charge, and the layer was put at the interface by hand. The potentials have no explicit long-range electrostatics. PET-MAD's energies favour large dipoles more than r²SCAN's do, so it probably exaggerates differences between layers. The slab's free faces can set its gap. The melt's height is fixed by an assumed volume for each oxide, which the added thickness mostly repeats.", "note": "This is one small glass. Its step scatters from glass to glass by 0.6 to 1.2 V, depending on the layer, so only the mean of many is a prediction. A state's shares are as the DFT code divides it among the atoms, and another division would give other shares.", "zero_of_the_shifts": "The blank only adds HfO₂ to HfO₂, which should shift nothing, yet its vacuum step lies 0.26 ± 0.05 V from that of the stack with no layer, for an unknown cause. So the zero of these shifts is unsure by about that much, and those from the blank were mostly more negative than the measured ones. This layer's mean shift is negative from the blank and positive from the stack with no layer, so the calculation doesn't show which way it moves a threshold.", "threshold_shift_of_all_cells_V": {"mean": -0.159, "standard_error": 0.066, "cells": 127, "mean_from_the_stack_with_no_layer": 0.106}, "r2SCAN": {"vacuum_step_hafnia_less_silica_eV": -0.881, "slab_gap_eV": 2.976, "highest_filled_state_shares": {"Si": 0.0, "O": 0.94, "Hf": 0.06, "Ta": 0.0, "In": 0.0}, "lowest_empty_state_shares": {"Si": 0.04, "O": 0.52, "Hf": 0.05, "Ta": 0.01, "In": 0.38}, "threshold_shift_V": -0.28, "largest_force_left_eV_per_angstrom": 0.95, "dopants": {"In": {"effective_coordination_number": 4.93, "oxygen_bond_angstrom": 2.158, "share_of_its_oxygens_on_Si": 0.52, "share_of_its_oxygens_on_Hf": 0.67}, "Ta": {"effective_coordination_number": 4.6, "oxygen_bond_angstrom": 1.91, "share_of_its_oxygens_on_Si": 0.0, "share_of_its_oxygens_on_Hf": 1.0}}, "Si_O_Si_bridges": 41, "oxygens_on_one_Si": 15, "O_O_bonds": 0}, "structure_from_the_learned_potentials": {"cell_angstrom": [10.5, 10.5, 30.0], "elements": "Si Si O O Si O Si O Si Si O O O O O O Si O O Si O O Si O O O O O Si O O O O Si O O Si Si O O Si O Si Si O O Si Si O O O O O O Si O O O O O O O Si O O Si O Si Si O O Si O O O O O O Hf O Hf O O O Hf O O O O O O O Hf O O Hf O O O Hf O Hf Hf Hf Hf O Hf O Hf Hf O Hf O O O O O Hf O O Hf Hf O O Hf Hf O O O O O O O O O Hf Hf O O O Hf O Hf Hf Ta In O In O In O O In Ta O O O O O O O O O In In O", "tags": "0101000011100001110111100100111111100110000111000101011000111001111011102221111221112111112212221111212212212112212121122121211112111222112111121111111111111111111111", "positions_angstrom": [[4.026, 0.804, 6.39], [9.41, 3.632, 10.832], [7.85, 9.579, 5.544], [5.556, 5.185, 9.981], [6.425, 9.243, 6.302], [7.815, 1.216, 8.758], [9.622, 6.257, 6.219], [5.628, 2.714, 9.037], [4.519, 7.974, 11.029], [2.641, 2.616, 11.078], [1.693, 10.478, 13.137], [0.784, 2.546, 5.699], [5.471, 4.987, 5.75], [0.204, 5.222, 5.519], [9.85, 6.064, 7.838], [8.02, 6.19, 10.06], [7.063, 2.249, 9.74], [1.716, 9.628, 9.374], [6.724, 6.075, 7.811], [6.564, 6.367, 9.418], [1.424, 8.196, 11.477], [3.615, 3.802, 10.488], [1.937, 3.984, 13.536], [9.876, 7.841, 5.872], [8.093, 5.905, 5.71], [6.018, 3.572, 14.447], [2.8, 4.302, 5.638], [1.184, 4.244, 7.712], [8.176, 6.037, 11.694], [6.828, 1.572, 11.183], [1.263, 6.66, 9.305], [2.098, 1.819, 9.757], [1.156, 8.003, 14.053], [4.702, 3.998, 9.299], [5.916, 7.667, 10.186], [3.598, 0.368, 7.923], [8.024, 10.09, 8.667], [1.883, 8.079, 9.908], [6.805, 5.802, 12.426], [4.524, 2.376, 6.234], [1.084, 0.961, 6.002], [5.212, 10.276, 5.918], [9.383, 9.387, 6.114], [8.651, 9.044, 11.67], [1.47, 5.417, 14.184], [3.482, 1.589, 11.94], [1.238, 4.073, 6.1], [2.177, 0.593, 8.712], [4.113, 4.438, 7.891], [5.895, 0.994, 13.474], [6.049, 7.687, 5.903], [3.477, 7.883, 9.793], [2.629, 0.649, 5.522], [8.442, 9.415, 10.098], [7.259, 0.91, 12.611], [6.734, 9.429, 7.904], [9.28, 9.691, 7.719], [1.032, 0.646, 7.59], [8.032, 3.515, 9.933], [0.027, 4.317, 9.895], [0.389, 0.914, 18.621], [10.432, 10.447, 5.421], [4.257, 4.004, 6.333], [8.822, 7.494, 12.072], [9.804, 2.152, 11.283], [0.975, 9.031, 12.79], [7.468, 9.808, 12.428], [0.467, 5.274, 8.732], [5.171, 4.662, 15.306], [10.002, 9.693, 12.391], [4.326, 1.197, 15.282], [6.55, 6.152, 6.217], [5.47, 9.767, 23.767], [7.935, 8.348, 22.425], [2.92, 9.89, 23.881], [9.067, 8.038, 15.264], [4.224, 2.579, 19.553], [0.269, 1.109, 21.936], [6.39, 1.825, 15.445], [10.443, 9.918, 23.924], [9.771, 1.344, 23.571], [6.263, 5.009, 18.768], [7.412, 0.047, 15.516], [0.795, 5.532, 17.145], [9.538, 4.681, 23.438], [4.198, 3.932, 16.354], [3.641, 6.752, 16.421], [0.339, 8.175, 22.019], [9.181, 5.357, 15.543], [0.166, 4.801, 21.814], [3.031, 6.548, 23.808], [7.959, 4.496, 22.254], [7.648, 4.48, 20.066], [0.535, 3.007, 23.717], [8.404, 6.374, 23.898], [6.691, 9.952, 22.198], [6.939, 10.263, 20.172], [5.843, 8.58, 16.397], [5.426, 4.96, 21.678], [0.13, 6.663, 15.514], [5.499, 1.292, 21.962], [5.358, 6.912, 17.581], [4.174, 8.23, 23.319], [1.864, 3.003, 22.192], [0.706, 4.436, 18.926], [2.687, 8.257, 21.905], [1.576, 9.954, 22.274], [7.634, 7.164, 17.662], [4.226, 1.044, 23.572], [2.232, 1.371, 19.191], [1.829, 9.751, 20.02], [9.596, 8.023, 23.476], [0.344, 6.433, 23.78], [1.444, 6.072, 19.807], [2.765, 4.795, 21.964], [9.125, 4.452, 18.747], [5.752, 1.734, 24.579], [3.891, 8.676, 19.972], [9.594, 8.624, 19.948], [8.622, 2.953, 24.28], [6.9, 6.322, 22.381], [7.969, 4.825, 16.931], [8.01, 0.864, 22.85], [1.501, 3.021, 20.237], [4.294, 4.931, 23.473], [7.754, 8.308, 19.394], [8.616, 9.569, 17.82], [8.406, 1.598, 13.532], [3.702, 9.244, 14.741], [3.45, 3.008, 23.642], [3.448, 8.762, 17.993], [1.864, 3.154, 17.896], [4.195, 0.134, 19.87], [5.523, 6.76, 23.755], [2.704, 1.139, 22.05], [1.658, 6.458, 22.21], [4.234, 10.003, 16.568], [5.258, 8.357, 21.596], [5.982, 4.286, 24.259], [3.96, 6.469, 19.196], [3.993, 0.207, 13.24], [6.222, 5.539, 16.254], [0.177, 9.49, 18.616], [6.812, 2.801, 23.34], [7.794, 8.906, 16.268], [4.371, 4.574, 19.847], [1.34, 2.7, 14.446], [4.966, 5.013, 12.418], [7.516, 2.975, 16.631], [2.196, 6.921, 17.915], [4.78, 5.88, 14.326], [1.512, 3.406, 12.002], [3.233, 7.198, 14.291], [5.745, 1.246, 19.511], [6.945, 2.632, 20.107], [5.718, 8.28, 19.082], [3.53, 3.88, 13.425], [0.669, 8.169, 17.118], [9.172, 4.776, 11.981], [3.999, 6.877, 12.126], [5.714, 0.886, 17.641], [7.635, 6.525, 20.504], [2.818, 0.761, 17.332], [0.004, 1.47, 13.068], [2.728, 2.535, 16.122], [4.498, 9.377, 11.855]]}, "structure_after_r2SCAN": {"cell_angstrom": [10.5, 10.5, 30.0], "elements": "Si Si O O Si O Si O Si Si O O O O O O Si O O Si O O Si O O O O O Si O O O O Si O O Si Si O O Si O Si Si O O Si Si O O O O O O Si O O O O O O O Si O O Si O Si Si O O Si O O O O O O Hf O Hf O O O Hf O O O O O O O Hf O O Hf O O O Hf O Hf Hf Hf Hf O Hf O Hf Hf O Hf O O O O O Hf O O Hf Hf O O Hf Hf O O O O O O O O O Hf Hf O O O Hf O Hf Hf Ta In O In O In O O In Ta O O O O O O O O O In In O", "tags": "0101000011100001110111100100111111100110000111000101011000111001111011102221111221112111112212221111212212212112212121122121211112111222112111121111111111111111111111", "positions_angstrom": [[4.026, 0.804, 6.39], [9.423, 3.6, 10.854], [7.85, 9.579, 5.544], [5.602, 5.135, 9.967], [6.425, 9.243, 6.302], [7.815, 1.216, 8.758], [9.622, 6.257, 6.219], [5.628, 2.714, 9.037], [4.461, 7.802, 10.916], [2.626, 2.596, 11.099], [1.533, 10.359, 13.118], [0.784, 2.546, 5.699], [5.471, 4.987, 5.75], [0.204, 5.222, 5.519], [9.85, 6.064, 7.838], [8.048, 6.132, 10.04], [7.022, 2.192, 9.758], [1.712, 9.651, 9.401], [6.724, 6.075, 7.811], [6.594, 6.328, 9.407], [1.405, 8.161, 11.434], [3.729, 3.726, 10.586], [1.655, 3.882, 13.622], [9.876, 7.841, 5.872], [8.093, 5.905, 5.71], [5.674, 3.465, 13.928], [2.8, 4.302, 5.638], [1.184, 4.244, 7.712], [8.203, 5.999, 11.676], [6.704, 1.39, 11.112], [1.242, 6.649, 9.297], [2.133, 1.855, 9.729], [0.796, 7.876, 13.926], [4.708, 3.984, 9.299], [5.901, 7.614, 10.124], [3.598, 0.368, 7.923], [8.024, 10.09, 8.667], [1.87, 8.073, 9.863], [6.822, 5.886, 12.405], [4.524, 2.376, 6.234], [1.084, 0.961, 6.002], [5.212, 10.276, 5.918], [9.383, 9.387, 6.114], [8.541, 8.965, 11.625], [1.097, 5.347, 14.057], [3.326, 1.54, 12.027], [1.238, 4.073, 6.1], [2.177, 0.593, 8.712], [4.113, 4.438, 7.891], [5.623, 0.82, 13.336], [6.049, 7.687, 5.903], [3.45, 7.852, 9.65], [2.629, 0.649, 5.522], [8.387, 9.377, 10.073], [7.027, 0.707, 12.554], [6.734, 9.429, 7.904], [9.28, 9.691, 7.719], [1.032, 0.646, 7.59], [7.99, 3.435, 10.065], [-0.01, 4.298, 9.869], [-0.02, 0.52, 18.165], [10.432, 10.447, 5.421], [4.257, 4.004, 6.333], [8.894, 7.443, 12.004], [9.93, 2.168, 11.318], [0.802, 8.943, 12.714], [7.285, 9.605, 12.376], [0.467, 5.274, 8.732], [4.659, 4.342, 14.962], [9.876, 9.685, 12.29], [3.854, 0.767, 15.069], [6.55, 6.152, 6.217], [4.805, 9.198, 23.427], [7.271, 7.779, 22.084], [2.256, 9.321, 23.54], [8.592, 7.936, 14.972], [3.6, 1.998, 19.402], [-0.391, 0.55, 21.594], [5.882, 1.766, 15.234], [9.778, 9.349, 23.583], [9.107, 0.775, 23.23], [5.468, 4.537, 18.558], [6.732, -0.21, 15.374], [-0.126, 5.206, 16.86], [8.874, 4.112, 23.097], [4.399, 3.078, 16.101], [3.174, 5.924, 16.197], [-0.322, 7.594, 21.689], [8.656, 5.261, 14.896], [-0.474, 4.212, 21.476], [2.367, 5.979, 23.468], [7.295, 3.927, 21.913], [6.986, 3.976, 19.659], [-0.129, 2.438, 23.377], [7.74, 5.804, 23.558], [6.027, 9.383, 21.857], [6.349, 9.72, 19.878], [5.361, 8.084, 16.236], [4.722, 4.424, 21.347], [-0.403, 6.523, 15.176], [4.835, 0.722, 21.621], [4.867, 6.307, 17.35], [3.51, 7.661, 22.978], [1.2, 2.434, 21.851], [0.108, 3.969, 18.643], [2.023, 7.688, 21.564], [0.912, 9.384, 21.934], [7.252, 6.633, 17.416], [3.562, 0.475, 23.231], [1.78, 0.742, 19.05], [1.215, 9.27, 19.691], [8.932, 7.454, 23.135], [-0.32, 5.864, 23.439], [0.804, 5.577, 19.519], [2.1, 4.226, 21.624], [8.516, 3.961, 18.426], [5.088, 1.165, 24.239], [3.323, 8.051, 19.626], [9.022, 8.288, 19.668], [7.958, 2.384, 23.939], [6.236, 5.753, 22.041], [7.738, 4.61, 16.458], [7.346, 0.294, 22.509], [0.868, 2.44, 19.871], [3.63, 4.362, 23.132], [7.24, 7.76, 19.118], [8.032, 9.166, 17.554], [8.194, 1.376, 13.44], [3.4, 8.84, 14.536], [2.786, 2.439, 23.302], [2.943, 8.207, 17.597], [1.728, 3.286, 17.662], [3.63, -0.479, 19.55], [4.859, 6.191, 23.415], [2.04, 0.57, 21.71], [0.994, 5.888, 21.87], [3.845, 9.597, 16.391], [4.613, 7.783, 21.278], [5.318, 3.717, 23.919], [3.286, 6.008, 18.936], [3.724, -0.052, 13.144], [5.829, 5.073, 16.016], [-0.428, 9.12, 18.271], [6.147, 2.232, 22.999], [7.208, 8.643, 15.97], [3.557, 4.031, 19.525], [0.982, 2.579, 14.406], [5.079, 4.875, 12.348], [7.313, 2.725, 16.152], [1.614, 6.351, 17.549], [4.618, 5.813, 14.172], [1.623, 3.517, 12.01], [2.89, 6.856, 14.074], [5.171, 0.738, 19.334], [6.379, 2.112, 19.886], [5.194, 7.685, 18.83], [3.231, 3.884, 13.987], [0.198, 7.794, 16.854], [9.188, 4.744, 11.992], [3.905, 6.586, 11.86], [5.217, 0.473, 17.48], [7.071, 5.978, 20.198], [2.428, 0.422, 17.168], [-0.251, 1.299, 13.103], [2.478, 2.214, 16.046], [4.371, 9.164, 11.781]]}, "run_times": ["melt and quench of 2 cells with the learned potential PET-MAD, 64 runs (166 atoms): 2,047 to 6,101 s each on 4 vCPUs (AMD EPYC, Intel Xeon).", "r²SCAN relaxation, 128 runs (166 atoms): 127 to 1,337 s each on 16 vCPUs (AMD EPYC, Intel Xeon).", "HSE06 single point, 4 runs (166 atoms): 655 to 1,292 s each on 16 vCPUs (AMD EPYC, Intel Xeon)."]}